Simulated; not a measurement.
{"title": "GeH₄(g) + Cl* → H* + GeH₃Cl(g), at a surface Sn atom next to Ge on Cl-covered Ge(001)-2×1", "sort": "exchange with a surface group", "process": "epitaxy on Ge from the vapour, or its doping, pretreatment or contamination", "equation": "GeH₄(g) + Cl* → H* + GeH₃Cl(g)", "surface": "Cl-covered Ge(001)-2×1: rows of dimers, eight to a cell. Each dangling bond bears Cl. The site is the two atoms of one dimer (Sn and Ge), which each bear Cl. The step takes place at the first of those two atoms. In the equation, * marks a group on the surface.", "molecules": ["germane"], "series": [{"series": "exchange with a surface group, as the site's atoms change (reaction: GeH₄(g) + Cl* → H* + GeH₃Cl(g); crystal: Ge; face: (001)-2×1; cover of the other sites: Cl)", "what_changes": "the site's atoms", "here": "at a surface Sn atom next to Ge"}, {"series": "exchange with a surface group, as the reaction changes (crystal: Ge; face: (001)-2×1; cover of the other sites: Cl; at a surface Sn atom next to Ge)", "what_changes": "the reaction", "here": "GeH₄(g) + Cl* → H* + GeH₃Cl(g)"}], "method": {"slab": "The slab has 7 atomic layers, and was built at the bulk's r²SCAN+rVV10 lattice constants. Its lowest two layers are held, as is the underside's ending of H. The top's reconstruction and cover were chosen, and weren't tested against others. For this record DFT relaxed all but the 64 held atoms of the slab's 160 (SnGe₁₁₁H₃₂Cl₁₆), in a periodic cell of 16.00 by 16.00 Å at 90° (2.56 nm²) that is 27.5 Å high.", "dft": "Plane-wave PAW DFT in our DFT code, with a cutoff of 510 eV (around which the plane waves fade out), the single k-point (0.25, 0.25), Gaussian smearing of 0.02 eV and a dipole correction. Each gas is one molecule in a box, at the same cutoff. Structures were converged on r²SCAN+rVV10's own forces, to 0.03 eV/Å unless a doubt says otherwise, by our optimiser, in which a learned potential only chooses the next point. Each energy is then a single point with a search for lower electronic states, magnetic ones included. The values in HSE06-D3(BJ), rev-vdW-DF2, RPBE and ωB97M-V are such single points on r²SCAN+rVV10's structures, and not those methods' own minima or saddles. RPBE has no dispersion term, so can put a state that dispersion binds, as it does a large adsorbed molecule, far too high.", "search": "Paths were searched with the potential PET-MAD (PET-MAD-S 1.6, learned from r²SCAN without spin), with D3(BJ) added. From 1 choice of reacting atoms it relaxed 112 poses with the bonds half made, tried to climb from 16 of them to saddles, and drove the bonds from 10 other starts, and found 9 paths, repeats included. One of the lowest paths was then tried in DFT. Each saddle has a negative curvature in DFT, and was followed down on both sides. A lower path, or another reaction altogether, may exist. Any barrier between the gas and the path's start wasn't searched for in DFT.", "clusters": "A value “on a cluster” is the slab's in ωB97M-V, plus the named method's less ωB97M-V's on H13ClGe4Sn, which is cut from each structure around the reacting atoms, with H on its 9 cut bonds. A gas is its own cluster. Those runs are our DFT code's, all-electron and scalar-relativistic, with the functionals in x2c-TZVPPall with added diffuse functions, and with no counterpoise correction. CCSD(T) is on restricted Hartree–Fock orbitals, with a frozen core and frozen natural orbitals, in x2c-TZVPPall, and MP2 adds the step to x2c-QZVPPall with diffuse functions, without extrapolating. Whatever the cluster leaves out, such as most of a molecule's binding by dispersion, stays the hybrid's. As a test of the cut, the change from r²SCAN+rVV10 to ωB97M-V in the barrier differs by 0.05 eV between cluster and slab, or 4% of that value.", "zero_point_terms": "They are harmonic, from the vibrations of 10 atoms at and around the reacting bonds, with all the others held. Each is for r²SCAN+rVV10's own states, and needn't suit a method whose value is between others.", "warnings": "The optimiser's points go through the program's interface for dynamics, which can warn of a trajectory's energy whenever the search jumps to an unrelated structure. A real change of electronic state at a given structure shows against its single point, and is then listed as a doubt."}, "known_errors": ["This sort of step hasn't been checked against measurements. Where 17 of our saddles' energies from the gas were set against experiments, mostly for small molecules on silicon and metals, r²SCAN+rVV10 was off by 0.38 eV on average (70% of their mean size), and too low in 16. On the same structures the error was 0.30 eV (55%) in rev-vdW-DF2, 0.28 eV (51%) in RPBE.", "In 94 random steps of this kind, a second search with two to four times the tries found a path more than 0.1 eV lower, or one with no barrier, in 6, where barriers averaged 1.0 eV. Six slower ones hadn't ended, and neither search can find a mechanism that wasn't among its routes.", "On our structures, mostly of non-metals, VASP's single points repeated 133 of r²SCAN+rVV10's barriers to 0.008 eV on average (1% of their mean size), and 159 reaction energies to 0.012 eV (1%). A finer k-mesh moved such values by under 0.01 eV on average (under 1%), and by 0.17 eV at most.", "Energies are electronic ones, extrapolated to no smearing, with no zero-point, thermal or entropy terms and no spin–orbit coupling. They hold for this slab and coverage, and the slab's size wasn't varied for this case."], "reacting_bonds": {"site_and_mechanism": "the two bonds swap partners", "bonds_to_form": ["H162–Sn11", "Ge161–Cl159"], "bonds_to_break": ["H162–Ge161", "Sn11–Cl159"]}, "outcome": "One saddle was found on the path.", "values": [{"quantity": "barrier", "definition": "The energy of the saddle less that of the path's start.", "eV": {"r²SCAN+rVV10": 1.31, "CCSD(T) on a cluster": 1.49, "HSE06-D3(BJ)": 1.31, "rev-vdW-DF2": 1.22, "RPBE": 1.5, "ωB97M-V": 1.44}, "agreement": "The slab's 4 methods with dispersion span 0.22 eV, or 17% of r²SCAN+rVV10's value.", "zero_point_term_to_add_eV": {"r²SCAN+rVV10": -0.04}}, {"quantity": "saddle's energy from the gas", "definition": "The energy of the saddle less that of the reactants apart. It's negative where the saddle lies below the gas's level.", "eV": {"r²SCAN+rVV10": 1.14, "CCSD(T) on a cluster": 1.27, "HSE06-D3(BJ)": 1.08, "rev-vdW-DF2": 1.09, "RPBE": 1.84, "ωB97M-V": 1.2}, "agreement": "The slab's 4 methods with dispersion agree on the sign, and span 0.12 eV, or 11% of r²SCAN+rVV10's value. RPBE, without dispersion, has the same sign as r²SCAN+rVV10.", "zero_point_term_to_add_eV": {"r²SCAN+rVV10": 0.0}}, {"quantity": "reverse barrier", "definition": "The energy of the saddle less that of the path's end.", "eV": {"r²SCAN+rVV10": 1.13, "CCSD(T) on a cluster": 1.45, "HSE06-D3(BJ)": 1.16, "rev-vdW-DF2": 1.02, "RPBE": 0.99, "ωB97M-V": 1.42}, "agreement": "The slab's 4 methods with dispersion span 0.40 eV, or 35% of r²SCAN+rVV10's value.", "zero_point_term_to_add_eV": {"r²SCAN+rVV10": -0.03}}, {"quantity": "largest rise", "definition": "Each method's own largest rise from one state to a later one, between the reactants and the products, among the states that it calculated. In r²SCAN+rVV10 it's from the path's start to the saddle.", "eV": {"r²SCAN+rVV10": 1.31, "CCSD(T) on a cluster": 1.49, "HSE06-D3(BJ)": 1.31, "rev-vdW-DF2": 1.22, "RPBE": 1.84, "ωB97M-V": 1.44}, "agreement": "The slab's 4 methods with dispersion span 0.22 eV, or 17% of r²SCAN+rVV10's value.", "zero_point_term_to_add_eV": {"r²SCAN+rVV10": -0.04}}, {"quantity": "adsorption energy", "definition": "The energy of the path's start less that of the reactants apart. It's negative where the gas binds, before it reacts. Only places near the reacting sites were searched.", "eV": {"r²SCAN+rVV10": -0.18, "CCSD(T) on a cluster": -0.22, "HSE06-D3(BJ)": -0.23, "rev-vdW-DF2": -0.13, "RPBE": 0.34, "ωB97M-V": -0.24}, "agreement": "The slab's 4 methods with dispersion agree on the sign, and span 0.11 eV, or 61% of r²SCAN+rVV10's value. RPBE, without dispersion, has the opposite sign to r²SCAN+rVV10.", "zero_point_term_to_add_eV": {"r²SCAN+rVV10": 0.05}}, {"quantity": "reaction energy", "definition": "The energy of the products apart less that of the reactants apart. It's negative where the step releases energy. The surface after was relaxed from this path's end, and may not be in its lowest form.", "eV": {"r²SCAN+rVV10": 0.2, "CCSD(T) on a cluster": 0.15, "HSE06-D3(BJ)": 0.2, "rev-vdW-DF2": 0.2, "RPBE": 0.07, "ωB97M-V": 0.12}, "agreement": "The slab's 4 methods with dispersion agree on the sign, and span 0.08 eV, or 40% of r²SCAN+rVV10's value. RPBE, without dispersion, has the same sign as r²SCAN+rVV10.", "zero_point_term_to_add_eV": {"r²SCAN+rVV10": 0.0}}, {"quantity": "reaction energy before anything leaves", "definition": "The energy of the path's end less that of the reactants apart.", "eV": {"r²SCAN+rVV10": 0.0, "CCSD(T) on a cluster": -0.18, "HSE06-D3(BJ)": -0.08, "rev-vdW-DF2": 0.07, "RPBE": 0.85, "ωB97M-V": -0.23}, "agreement": "The slab's 4 methods with dispersion disagree on the sign, and span 0.30 eV.", "zero_point_term_to_add_eV": {"r²SCAN+rVV10": 0.04}}, {"quantity": "desorption energy of what leaves", "definition": "The energy of the products apart less that of the path's end. It includes the surface's relaxation afterwards, and no barrier to it was searched for.", "eV": {"r²SCAN+rVV10": 0.2, "CCSD(T) on a cluster": 0.33, "HSE06-D3(BJ)": 0.27, "rev-vdW-DF2": 0.12, "RPBE": -0.78, "ωB97M-V": 0.34}, "agreement": "The slab's 4 methods with dispersion agree on the sign, and span 0.22 eV, or 110% of r²SCAN+rVV10's value. RPBE, without dispersion, has the opposite sign to r²SCAN+rVV10.", "zero_point_term_to_add_eV": {"r²SCAN+rVV10": -0.03}}], "rate_constants": {"about": "log₁₀ of rates in s⁻¹ over one saddle at one site, by harmonic transition-state theory. Each takes its method's energies, and r²SCAN+rVV10's quantum vibrations of the atoms that the zero-point terms cover, with those under 50 cm⁻¹ raised to that. The spread is that of the methods with dispersion. It isn't the whole error, since tunnelling, other paths, anharmonic motion and the other atoms' entropy are left out. None is given where a barrier is too low for the theory, or from a molecule that the method binds by under 3kT. They haven't been checked against measurements, and aren't rates of growth or etching.", "tables": [{"of": "From the gas over the saddle. It's for a free site and an ideal gas at 1 Torr, and holds while adsorbed molecules mostly desorb again. None is given where they would mostly fill the site.", "rates": [{"celsius": 300, "log10_per_second": {"r²SCAN+rVV10": -7.7, "CCSD(T) on a cluster": -8.9, "HSE06-D3(BJ)": -7.3, "rev-vdW-DF2": -7.3, "RPBE": -13.9, "ωB97M-V": -8.3}, "spread_in_decades": 1.6}, {"celsius": 400, "log10_per_second": {"r²SCAN+rVV10": -6.1, "CCSD(T) on a cluster": -7.2, "HSE06-D3(BJ)": -5.7, "rev-vdW-DF2": -5.8, "RPBE": -11.4, "ωB97M-V": -6.6}, "spread_in_decades": 1.5}, {"celsius": 500, "log10_per_second": {"r²SCAN+rVV10": -5.0, "CCSD(T) on a cluster": -5.8, "HSE06-D3(BJ)": -4.6, "rev-vdW-DF2": -4.7, "RPBE": -9.6, "ωB97M-V": -5.4}, "spread_in_decades": 1.2}]}, {"of": "From the path's start over the saddle. The molecule can desorb instead, so this doesn't rank gases by how readily they react.", "rates": [{"celsius": 300, "log10_per_second": {"r²SCAN+rVV10": null, "CCSD(T) on a cluster": -0.8, "HSE06-D3(BJ)": 0.8, "rev-vdW-DF2": null, "RPBE": null, "ωB97M-V": -0.3}}, {"celsius": 400, "log10_per_second": {"r²SCAN+rVV10": null, "CCSD(T) on a cluster": 1.1, "HSE06-D3(BJ)": 2.5, "rev-vdW-DF2": null, "RPBE": null, "ωB97M-V": 1.5}}]}, {"of": "Backwards from the path's end over the saddle. The molecule can desorb instead, so this doesn't rank gases by how readily they react.", "rates": [{"celsius": 300, "log10_per_second": {"r²SCAN+rVV10": 3.0, "CCSD(T) on a cluster": 0.2, "HSE06-D3(BJ)": 2.7, "rev-vdW-DF2": null, "RPBE": null, "ωB97M-V": 0.4}}, {"celsius": 400, "log10_per_second": {"r²SCAN+rVV10": null, "CCSD(T) on a cluster": 2.1, "HSE06-D3(BJ)": 4.2, "rev-vdW-DF2": null, "RPBE": null, "ωB97M-V": 2.2}}, {"celsius": 500, "log10_per_second": {"r²SCAN+rVV10": null, "CCSD(T) on a cluster": 3.4, "HSE06-D3(BJ)": 5.3, "rev-vdW-DF2": null, "RPBE": null, "ωB97M-V": 3.6}}]}]}, "states": {"about": "All of these are r²SCAN+rVV10's, unless a key names another method. An atom's number is its place in the cell, and a bonded neighbour is any atom within about 1.3 times the sum of the covalent radii, which at a saddle can be a mere contact. Energies count from the surface before the step, with any arriving gas far away. An imaginary wavenumber is from DFT's curvature along a direction that the optimiser's model gave, so its size is a lower limit. Stiff vibrations are the harmonic ones above 1300 cm⁻¹, of the atoms around the reacting bonds alone. Bader's charges are left out where their basins were doubtful, and on a slab with covalent bonds between like atoms, where their signs can mislead. Löwdin's are on another scale, and are too positive by the electrons that their orbitals miss, as their mean shows. A slab's gap and edges are those of the whole thin slab at its k-points, surface states and underside included, so they aren't the material's own. Those points omit Γ, so they can overstate even the slab's gap, and serve only to compare states. Where a molecule has no bound empty level, its LUMO is a state of its box. The dipole is the whole cell's, and is positive where its positive end is on top.", "in_order": [{"state": "the surface before the step", "is": "a minimum", "lengths_Å": {"Sn11–Cl159": 2.33}, "bonded_neighbours_Å": {"Sn11": "Cl159 2.33, Ge23 2.62, Ge27 2.62, Ge12 2.69", "Cl159": "Sn11 2.33"}, "loewdin_charges_e": {"Sn11": 0.58, "Cl159": -0.26, "mean of all atoms": 0.03}, "gap_eV": {"r²SCAN+rVV10": 1.75, "HSE06-D3(BJ)": 2.15}, "band_edges_from_the_vacuum_eV": {"r²SCAN+rVV10": {"highest_filled": -6.61, "lowest_empty": -4.86}, "HSE06-D3(BJ)": {"highest_filled": -6.87, "lowest_empty": -4.72}}, "dipole_e_Å": -2.07}, {"state": "the arriving gas", "is": "a molecule of GeH₄", "lengths_Å": {"H162–Ge161": 1.52}, "stiff_vibrations_per_cm": [2165, 2175, 2176, 2176], "bonded_neighbours_Å": {"Ge161": "H162 1.52, H165 1.52, H164 1.52, H163 1.52", "H162": "Ge161 1.52"}, "loewdin_charges_e": {"Ge161": 0.39, "H162": -0.04, "mean of all atoms": 0.04}, "homo_lumo_gap_eV": {"r²SCAN+rVV10": 8.5, "HSE06-D3(BJ)": 8.66}}, {"state": "the path's start", "is": "a minimum", "energy_eV": -0.18, "lengths_Å": {"H162–Sn11": 3.17, "Ge161–Cl159": 3.55, "H162–Ge161": 1.53, "Sn11–Cl159": 2.33}, "stiff_vibrations_per_cm": [2109, 2162, 2178, 2179], "bonded_neighbours_Å": {"Sn11": "Cl159 2.33, Ge27 2.62, Ge23 2.62, Ge12 2.71", "Cl159": "Sn11 2.33", "Ge161": "H164 1.52, H165 1.52, H163 1.52, H162 1.53", "H162": "Ge161 1.53"}, "loewdin_charges_e": {"Sn11": 0.57, "Cl159": -0.26, "Ge161": 0.38, "H162": -0.1, "mean of all atoms": 0.03}, "gap_eV": {"r²SCAN+rVV10": 1.74, "HSE06-D3(BJ)": 2.14}, "dipole_e_Å": -1.99}, {"state": "the saddle", "is": "a saddle", "energy_eV": 1.14, "lengths_Å": {"H162–Sn11": 1.83, "Ge161–Cl159": 2.59, "H162–Ge161": 1.85, "Sn11–Cl159": 2.65}, "angles_deg": {"Ge161–H162–Sn11": 137, "Cl159–Sn11–H162": 70, "H162–Ge161–Cl159": 71, "Sn11–Cl159–Ge161": 81}, "imaginary_wavenumber_per_cm": 325, "stiff_vibrations_per_cm": [1526, 2106, 2172, 2210], "bonded_neighbours_Å": {"Sn11": "H162 1.83, Ge23 2.59, Ge27 2.60, Ge12 2.71, Cl159 2.65", "Cl159": "Ge161 2.59, Sn11 2.65", "Ge161": "H164 1.51, H165 1.52, H163 1.53, H162 1.85, Cl159 2.59", "H162": "Sn11 1.83, Ge161 1.85"}, "loewdin_charges_e": {"Sn11": 0.54, "Cl159": -0.36, "Ge161": 0.61, "H162": -0.12, "mean of all atoms": 0.03}, "gap_eV": {"r²SCAN+rVV10": 1.59, "HSE06-D3(BJ)": 2.01}, "dipole_e_Å": -1.57}, {"state": "the path's end", "is": "a minimum", "energy_eV": 0.0, "lengths_Å": {"H162–Sn11": 1.7, "Ge161–Cl159": 2.19, "H162–Ge161": 3.25, "Sn11–Cl159": 3.45}, "stiff_vibrations_per_cm": [1912, 2179, 2202, 2214], "bonded_neighbours_Å": {"Sn11": "H162 1.70, Ge23 2.61, Ge27 2.61, Ge12 2.66", "Cl159": "Ge161 2.19", "Ge161": "H165 1.51, H164 1.52, H163 1.52, Cl159 2.19", "H162": "Sn11 1.70"}, "loewdin_charges_e": {"Sn11": 0.4, "Cl159": -0.28, "Ge161": 0.62, "H162": -0.05, "mean of all atoms": 0.03}, "gap_eV": {"r²SCAN+rVV10": 1.75, "HSE06-D3(BJ)": 2.16}, "dipole_e_Å": -1.52}, {"state": "the surface after the step", "is": "a minimum", "lengths_Å": {"H162–Sn11": 1.7}, "stiff_vibrations_per_cm": [1917], "bonded_neighbours_Å": {"Sn11": "H162 1.70, Ge27 2.61, Ge23 2.62, Ge12 2.68", "H162": "Sn11 1.70"}, "loewdin_charges_e": {"Sn11": 0.39, "H162": -0.02, "mean of all atoms": 0.03}, "gap_eV": {"r²SCAN+rVV10": 1.75, "HSE06-D3(BJ)": 2.15}, "band_edges_from_the_vacuum_eV": {"r²SCAN+rVV10": {"highest_filled": -6.52, "lowest_empty": -4.77}, "HSE06-D3(BJ)": {"highest_filled": -6.78, "lowest_empty": -4.62}}, "dipole_e_Å": -1.93}, {"state": "the leaving gas", "is": "a molecule of GeH₃Cl", "lengths_Å": {"Ge161–Cl159": 2.15}, "stiff_vibrations_per_cm": [2167, 2183, 2184], "bonded_neighbours_Å": {"Cl159": "Ge161 2.15", "Ge161": "H164 1.52, H165 1.52, H163 1.52, Cl159 2.15"}, "loewdin_charges_e": {"Cl159": -0.29, "Ge161": 0.65, "mean of all atoms": 0.05}, "homo_lumo_gap_eV": {"r²SCAN+rVV10": 6.65, "HSE06-D3(BJ)": 7.32}}]}, "structures": {"about": "Positions in Å of the reacting groups and the atoms that hold them, with the vacuum along +z. The slab is periodic in its plane, so two bonded atoms may be printed a cell apart. The minima and saddles are r²SCAN+rVV10's.", "the path's start": "Sn11 8.71 8.01 15.57; Ge12 11.42 8.02 15.41; Ge23 8.07 5.94 14.10; Ge27 8.07 10.06 14.07; Cl159 7.58 8.16 17.60; Ge161 10.18 6.49 19.35; H162 10.12 6.30 17.84; H163 11.44 5.81 19.87; H164 10.21 7.97 19.67; H165 8.94 5.84 19.97", "the saddle": "Sn11 8.67 7.97 15.51; Ge12 11.37 8.00 15.39; Ge23 8.12 5.94 14.00; Ge27 8.08 10.06 14.06; Cl159 6.18 7.67 16.38; Ge161 7.39 7.64 18.67; H162 8.66 7.85 17.34; H163 8.61 6.96 19.31; H164 7.27 9.12 18.93; H165 6.16 6.82 19.01", "the path's end": "Sn11 8.74 8.03 15.62; Ge12 11.39 8.01 15.37; Ge23 8.10 5.97 14.15; Ge27 8.08 10.03 14.08; Cl159 6.02 6.22 16.76; Ge161 6.06 6.53 18.93; H162 8.34 8.14 17.28; H163 7.25 5.72 19.41; H164 6.25 8.02 19.11; H165 4.73 6.02 19.43"}, "run_times": ["relaxations with the learned potential PET-MAD and D3(BJ) (160 atoms): 30 s on 8 vCPUs (AMD EPYC).", "search for the step's paths with the learned potential PET-MAD and D3(BJ) (165 atoms): 1,895 s on 16 vCPUs (Intel Xeon).", "r²SCAN+rVV10 relaxation in our DFT code, with the learned potential PET-MAD choosing the steps, 3 runs (160 to 165 atoms): 192 to 285 s each on 16 vCPUs (AMD EPYC, Intel Xeon).", "r²SCAN+rVV10 single point in our DFT code, with a search for lower electronic states, 6 runs (160 to 165 atoms): 322 to 1,984 s each on 16 vCPUs (AMD EPYC, Intel Xeon).", "r²SCAN+rVV10 relaxation of a molecule in our DFT code, with the learned potential PET-MAD choosing the steps, 2 runs (5 atoms): 18 to 44 s each on 8 vCPUs (AMD EPYC, Intel Xeon).", "r²SCAN+rVV10 single point of a molecule in our DFT code, with a search for lower electronic states, 2 runs (5 atoms): 19 to 52 s each on 8 vCPUs (AMD EPYC, Intel Xeon).", "r²SCAN+rVV10 search for saddles and their ends in our DFT code, with the learned potential PET-MAD choosing the steps (165 atoms): 3,262 s on 16 vCPUs (Intel Xeon).", "rev-vdW-DF2 single point of a molecule in our DFT code, with a search for lower electronic states, 2 runs (5 atoms): 11 to 19 s each on 8 vCPUs (AMD EPYC).", "RPBE single point of a molecule in our DFT code, with a search for lower electronic states, 2 runs (5 atoms): 6 to 10 s each on 8 vCPUs (AMD EPYC).", "HSE06-D3(BJ) single point of a molecule in our DFT code, with a search for lower electronic states, 2 runs (5 atoms): 16 s each on 8 vCPUs (AMD EPYC).", "ωB97M-V single point of a molecule in our DFT code, with a search for lower electronic states, 2 runs (5 atoms): 36 to 51 s each on 8 vCPUs (AMD EPYC).", "rev-vdW-DF2 single point in our DFT code, with a search for lower electronic states (160 atoms): 291 s on 16 vCPUs (Intel Xeon 6975P-C).", "RPBE single point in our DFT code, with a search for lower electronic states (160 atoms): 544 s on 16 vCPUs (Intel Xeon).", "HSE06-D3(BJ) single point in our DFT code, with a search for lower electronic states (160 atoms): 42 s on one H100.", "ωB97M-V single point in our DFT code, with a search for lower electronic states (160 atoms): 130 s on one H100.", "rev-vdW-DF2 single points on 4 structures in our DFT code, with a search for lower electronic states (165 atoms): 1,926 s on 16 vCPUs (Intel Xeon).", "RPBE single points on 4 structures in our DFT code, with a search for lower electronic states (165 atoms): 931 s on 16 vCPUs (Intel Xeon).", "HSE06-D3(BJ) single points on 4 structures in our DFT code, with a search for lower electronic states (165 atoms): 174 s on one H100.", "ωB97M-V single points on 4 structures in our DFT code, with a search for lower electronic states (165 atoms): 564 s on one H100.", "r²SCAN+rVV10 force constants by finite differences in our DFT code, 5 runs (160 to 165 atoms): 1,229 to 2,599 s each on 16 vCPUs (AMD EPYC, Intel Xeon).", "r²SCAN+rVV10 force constants by finite differences in our DFT code, 2 runs (5 atoms): 53 to 81 s each on 8 vCPUs (AMD EPYC).", "single points of a molecule or a capped cluster in HSE06-D3(BJ), ωB97M-V, r²SCAN+rVV10, in a triple-zeta basis, in our DFT code, 7 runs (5 to 19 atoms): 4 to 30 s each on 8 vCPUs (AMD EPYC).", "CCSD(T) of a molecule or a capped cluster in a triple-zeta basis, with MP2 in a quadruple-zeta one, in our DFT code, 2 runs (14 atoms): 114 to 151 s each on 16 vCPUs (AMD EPYC, Intel Xeon).", "CCSD(T) of a molecule or a capped cluster in a triple-zeta basis, with MP2 in a quadruple-zeta one, in our DFT code, 2 runs (5 atoms): 5 to 13 s each on 8 vCPUs (AMD EPYC).", "CCSD(T) of a molecule or a capped cluster in a triple-zeta basis, with MP2 in a quadruple-zeta one, in our DFT code, 3 runs (19 atoms): 73 to 501 s each on 32 vCPUs (AMD EPYC, Intel Xeon)."]}